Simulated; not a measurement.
{"formula": "MnRhP", "space_group": "P-62m", "property": "altermagnetism and spin splitting", "method": {"name": "r²SCAN", "program": "dft", "known_error": "Its classing of a given order agreed with a second analysis for all 137 antiferromagnets in our tests, so it is as sure as the calculated order and structure."}, "notes": ["The remaining notes are on the crystal's structure and ground state.", "A real form can lie above another if it is made at high pressure or temperature. DFT can also misrank two forms, as r²SCAN puts rutile above anatase, and hcp Co above bcc.", "r²SCAN can give a metal moments that are too large, or that the real one lacks, and can choose the wrong order.", "r²SCAN's large moments on Mn made several metals' volumes over 5% too large in our tests."], "caution": "The crystal's structure or ground state is in some doubt; see the notes after the results.", "values": {"is_altermagnet": false, "largest_spin_moment_within_a_sphere_μB": 3.66}, "structure": {"cell": {"a": 6.233, "c": 3.594}, "sites": [["Mn", "3f", 0.4074, 0, 0], ["Rh", "3g", 0.7392, 0, 0.5], ["P", "1a", 0, 0, 0], ["P", "2d", "1/3", "2/3", 0.5]], "relaxed_in": "r²SCAN", "starting_structure": "a calculated one from the Materials Project"}, "ground_state": {"method": "r²SCAN", "program": "dft", "energy_above_hull_meV_per_atom": 7, "magnetic_order": "antiferromagnetic"}, "notes_on_the_results": {"notes": ["In the calculated order, spins are parallel out to 3.27 Å, and opposed in half of the Mn–Mn pairs at 3.59 Å and in none at 4.40 Å. The real crystal's pattern can be another.", "It isn't an altermagnet, since a translation takes one spin's atoms to the other's, which makes the two spins' bands the same at every k-point. None of the orders that were searched is one.", "The remaining notes are on the crystal's structure and ground state.", "The crystal lies 7 meV per atom above another structure of this formula, one built by analogy with a form of MnCoP, in space group Pnma.", "In its magnetic order, a distortion shifts atoms by up to 0.02 Å, which is averaged out in the structure that is given."]}}